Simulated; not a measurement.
{"material": "P4/nmm ZrSiSe(001) on P2₁3 PtAl(100)", "family": "joints between two conductors", "design": {"substrate": "PtAl", "film": "ZrSiSe", "fit": 1}, "method": "One abrupt interface between two stoichiometric slabs in vacuum, at 0 K, with the film strained to the substrate. Indices are on the axes of each space group's standard setting. Each crystal was relaxed beforehand in r²SCAN+rVV10 in VASP. The learned potential PET-MAD ranked its faces and endings, and with D3 chose the arrangement, and but for magnetic metals and some other magnets set the film's thinning and inner displacements and each slab's far face, which DFT holds as they are. r²SCAN+rVV10 in our DFT code (PAW, 480 eV, dipole correction) relaxed up to 6 Å on each side of the interface, and the same atoms of each slab alone, for up to three pairs of endings. The values are those of the pair with the highest work of separation less the cost of its two cuts, which is the potential's less what the bare slabs gain in DFT.", "check_against_measurements": {"summary": "The works were compared with published values for 30 pairs. The 6 pairs of solid elements, whose values rest on estimated surface energies, were 0.27 J/m² off (root mean square), but the 24 of a metal on a carbide, nitride or boride, mostly measured as liquid drops and then raised by 28% (the median by which the solid metals' calculated surface energies exceed their liquids' measured surface tensions), were 1.3 J/m² too high on average, and their differences hardly beat predicting none (1.15 against 1.26 J/m²). The work functions of 41 faces, nearly all of elements, were 0.31 eV off, and 0.11 eV too low on average. Works between other compounds, and the distance, are unchecked. About a fifth of the library was added after this comparison: most of its magnets, ordered alloys and semimetals, every crystal of over 24 atoms, and those with Pr, Nd or a noble gas.", "properties": {"work of separation": {"bar": "missed, with an error in a change of 1.18 J/m², against a bar of 0.45 and 1.44 for predicting no change", "least_change_taken_as_resolved": "1.45 J/m²"}, "contact potential": {"bar": "missed, with an error in a change of 0.41 eV, against a bar of 0.30 and 0.82 for predicting no change", "least_change_taken_as_resolved": "0.45 eV"}}}, "warnings": ["Nothing tests how far the two crystals would react in time, or whether this interface could be grown. Other faces, endings or oxygen contents can give very different values."], "caution": "Some of these results are doubtful; see the notes after them.", "substrate": {"formula": "PtAl", "space_group": "P2_13", "lattice_lengths_A": [4.869, 4.869, 4.869], "face": "(100)", "cells_in_the_ending": 1, "outer_planes_before_relaxing": "PtAl, PtAl at 0.9 Å, PtAl at 2.4 Å", "on_the_relaxed_bare_face": "each element's outermost atom lies at a depth of 0.0 Å for Al and 0.0 Å for Pt", "bare_work_function_eV": 4.56}, "film": {"formula": "ZrSiSe", "space_group": "P4/nmm", "lattice_lengths_A": [3.61, 3.61, 8.538], "face": "(001)", "cells_in_the_ending": 1, "outer_planes_before_relaxing": "Se, Zr at 1.0 Å", "on_the_relaxed_bare_face": "each element's outermost atom lies at a depth of 0.0 Å for Se, 1.1 Å for Zr and 3.2 Å for Si", "note": "The lattice lengths are the unstrained crystal's, and the bare levels the strained film's.", "bare_work_function_eV": 4.92}, "fit": "9 cells of ZrSiSe(001) on 5 of PtAl(100), with [010] along [012], in 118.5 Å² and 208 atoms; the film is strained by +0.5% and +0.5% in the plane and −0.6% along its normal", "values": {"work_of_separation_J_per_m2": 0.77, "shortest_distance_across_A": 2.54, "contact_potential_eV": 0.36}, "standard_errors": {}, "definitions": {"work_of_separation_J_per_m2": "The energy to part the interface into two relaxed slabs, with the film still strained.", "shortest_distance_across_A": "The shortest distance between an atom of the substrate and one of the film.", "contact_potential_eV": "The film's work function less the substrate's, on the bare faces that join."}, "search": ["the learned potential PET-MAD, with D3's dispersion, relaxed 32 placings, and has a work of separation of 0.96 J/m² for this one", "PtAl ends, before relaxing and in one cell of its face, in PtAl, PtAl at 0.9 Å, PtAl at 2.4 Å", "ZrSiSe ends, before relaxing and in one cell of its face, in Se, Zr at 1.0 Å"], "other_endings": [], "bonding": "shortest distance across 2.54 Å (Se–Pt, the film's atom first); contacts within 1.17 times their covalent radii and 0.7 Å of both atoms' shortest: Se–Pt 3.4 per nm² at 2.54–2.85 Å, Se–Al 1.7 per nm² at 2.56–2.59 Å", "structure": {"cell_A": [[4.869, 9.738, 0.0], [-9.738, 4.869, 0.0], [0.0, 0.0, 40.96]], "symbols": "Pt Al Al Pt Pt Al Al Pt Pt Al Al Pt Pt Al Al Pt Pt Al Al Pt Pt Al Al Pt Pt Al Al Pt Pt Al Al Pt Pt Al Al Pt Pt Al Al Pt Pt Al Al Pt Pt Al Al Pt Pt Al Al Pt Pt Al Al Pt Pt Al Al Pt Pt Al Al Pt Pt Al Al Pt Pt Al Al Pt Pt Al Al Pt Pt Al Al Pt Pt Al Al Pt Pt Al Al Pt Pt Al Al Pt Pt Al Al Pt Pt Al Al Pt Se Zr Si Si Zr Se Se Zr Si Si Zr Se Se Zr Si Si Zr Se Se Zr Si Si Zr Se Se Zr Si Si Zr Se Se Zr Si Si Zr Se Se Zr Si Si Zr Se Se Zr Si Si Zr Se Se Zr Si Si Zr Se Se Zr Si Si Zr Se Se Zr Si Si Zr Se Se Zr Si Si Zr Se Se Zr Si Si Zr Se Se Zr Si Si Zr Se Se Zr Si Si Zr Se Se Zr Si Si Zr Se Se Zr Si Si Zr Se Se Zr Si Si Zr Se", "substrate_atoms": 100, "positions_from_the_learned_potential_A": [[-2.89, 7.72, 6.63], [-0.49, 6.84, 6.58], [-2.85, 5.32, 7.32], [-0.42, 9.28, 7.41], [-4.4, 6.82, 9.0], [-1.95, 7.77, 8.94], [-4.41, 9.26, 9.84], [-1.98, 5.33, 9.85], [-2.9, 7.77, 11.36], [-0.46, 6.85, 11.37], [-2.9, 5.33, 12.27], [-0.46, 9.27, 12.27], [-4.41, 6.84, 13.78], [-1.97, 7.79, 13.78], [-4.39, 9.27, 14.72], [-1.98, 5.37, 14.67], [-2.84, 7.83, 16.18], [-0.42, 6.88, 16.25], [-2.94, 5.44, 17.08], [-0.5, 9.36, 17.04], [-2.89, 12.59, 6.63], [-0.49, 11.71, 6.58], [-2.85, 10.19, 7.32], [-5.28, 4.41, 7.41], [-4.4, 11.69, 9.0], [-1.95, 12.64, 8.94], [-4.41, 14.13, 9.84], [-1.98, 10.2, 9.85], [-2.9, 12.64, 11.36], [-0.46, 11.71, 11.37], [-2.89, 10.21, 12.28], [-5.33, 4.4, 12.28], [-4.42, 11.7, 13.79], [-1.98, 12.65, 13.79], [-4.42, 14.14, 14.75], [-1.94, 10.23, 14.7], [-2.88, 12.68, 16.19], [-0.45, 11.78, 16.24], [-2.97, 10.27, 17.1], [-5.32, 4.48, 17.09], [-7.76, 7.72, 6.63], [-5.36, 6.84, 6.58], [-7.72, 5.32, 7.32], [-5.28, 9.28, 7.41], [0.47, 1.95, 9.0], [-6.82, 7.77, 8.94], [0.46, 4.39, 9.84], [-6.85, 5.33, 9.85], [-7.77, 7.77, 11.36], [-5.33, 6.85, 11.37], [-7.77, 5.34, 12.28], [-5.33, 9.27, 12.28], [0.44, 1.96, 13.8], [-6.85, 7.77, 13.79], [0.48, 4.38, 14.71], [-6.83, 5.35, 14.67], [-7.73, 7.73, 16.22], [-5.28, 6.87, 16.25], [-7.8, 5.34, 17.08], [-5.34, 9.29, 17.11], [1.98, 7.72, 6.63], [-5.36, 11.71, 6.58], [2.02, 5.32, 7.32], [4.45, 9.28, 7.41], [0.47, 6.82, 9.0], [2.92, 7.77, 8.94], [0.46, 9.26, 9.84], [-6.85, 10.2, 9.85], [1.97, 7.77, 11.36], [-5.33, 11.71, 11.37], [1.98, 5.33, 12.28], [4.41, 9.26, 12.28], [0.46, 6.82, 13.76], [2.9, 7.75, 13.8], [0.48, 9.25, 14.68], [-6.83, 10.19, 14.71], [1.98, 7.76, 16.21], [-5.31, 11.71, 16.29], [1.91, 5.3, 17.1], [4.39, 9.27, 17.19], [-2.89, 2.85, 6.63], [-0.49, 1.97, 6.58], [2.02, 10.19, 7.32], [-0.42, 4.41, 7.41], [0.47, 11.69, 9.0], [-1.95, 2.9, 8.94], [-4.41, 4.39, 9.84], [2.89, 10.2, 9.85], [-2.9, 2.9, 11.36], [-0.46, 1.98, 11.37], [1.97, 10.21, 12.27], [-0.46, 4.39, 12.28], [0.46, 11.72, 13.77], [-1.99, 2.92, 13.82], [-4.39, 4.4, 14.73], [2.91, 10.2, 14.67], [-2.86, 2.92, 16.26], [-0.43, 1.98, 16.3], [1.91, 10.21, 16.97], [-0.53, 4.44, 16.99], [-5.64, 10.33, 34.38], [3.29, 7.9, 33.26], [2.48, 6.27, 31.12], [-4.83, 11.95, 31.12], [-5.64, 10.33, 28.97], [3.29, 7.9, 27.95], [-5.64, 10.33, 25.81], [3.29, 7.9, 24.79], [2.48, 6.28, 22.65], [-4.82, 11.96, 22.65], [-5.61, 10.35, 20.51], [3.31, 7.91, 19.42], [-4.02, 13.58, 34.38], [0.04, 1.41, 33.26], [4.1, 9.52, 31.12], [-8.07, 5.46, 31.12], [-4.01, 13.58, 28.97], [0.04, 1.4, 27.95], [-4.01, 13.58, 25.81], [0.04, 1.4, 24.79], [4.11, 9.52, 22.66], [-8.07, 5.46, 22.65], [-4.04, 13.59, 20.51], [0.05, 1.44, 19.45], [-7.26, 7.09, 34.38], [1.66, 4.65, 33.26], [0.85, 3.03, 31.12], [-6.45, 8.71, 31.12], [-7.26, 7.08, 28.97], [1.67, 4.65, 27.95], [-7.26, 7.08, 25.81], [1.67, 4.65, 24.79], [0.85, 3.03, 22.65], [-6.45, 8.72, 22.65], [-7.26, 7.11, 20.54], [1.65, 4.71, 19.53], [-2.39, 8.71, 34.38], [-3.2, 11.14, 33.26], [-4.01, 9.52, 31.12], [-1.58, 10.33, 31.12], [-2.39, 8.71, 28.97], [-3.2, 11.14, 27.95], [-2.39, 8.71, 25.81], [-3.2, 11.14, 24.79], [-4.01, 9.52, 22.64], [-1.58, 10.33, 22.65], [-2.4, 8.68, 20.52], [-3.13, 11.14, 19.48], [-0.77, 11.96, 34.38], [-6.45, 4.65, 33.26], [-2.39, 12.77, 31.12], [-4.83, 3.84, 31.12], [-0.77, 11.95, 28.97], [-6.45, 4.65, 27.95], [-0.77, 11.95, 25.81], [-6.45, 4.65, 24.79], [-2.39, 12.77, 22.64], [-4.83, 3.84, 22.65], [-0.73, 11.96, 20.54], [-6.47, 4.68, 19.44], [-4.02, 5.46, 34.38], [-4.83, 7.9, 33.26], [-5.64, 6.27, 31.12], [-3.2, 7.08, 31.12], [-4.01, 5.46, 28.97], [-4.83, 7.9, 27.95], [-4.01, 5.46, 25.81], [-4.83, 7.9, 24.79], [-5.64, 6.28, 22.64], [-3.21, 7.07, 22.64], [-4.04, 5.44, 20.49], [-4.89, 7.97, 19.36], [0.85, 7.09, 34.38], [0.04, 9.52, 33.26], [-0.77, 7.9, 31.12], [1.66, 8.71, 31.12], [0.85, 7.08, 28.97], [0.04, 9.52, 27.95], [0.85, 7.08, 25.81], [0.04, 9.52, 24.79], [-0.78, 7.89, 22.65], [1.67, 8.71, 22.66], [0.85, 7.11, 20.55], [0.03, 9.51, 19.48], [2.48, 10.33, 34.38], [-3.2, 3.03, 33.26], [0.85, 11.14, 31.12], [-1.58, 2.22, 31.12], [2.48, 10.33, 28.97], [-3.2, 3.03, 27.95], [2.48, 10.33, 25.81], [-3.2, 3.03, 24.79], [0.86, 11.14, 22.66], [-1.58, 2.21, 22.67], [2.5, 10.32, 20.55], [-3.18, 2.95, 19.42], [-0.77, 3.84, 34.38], [-1.58, 6.28, 33.26], [-2.39, 4.65, 31.12], [0.04, 5.46, 31.12], [-0.77, 3.84, 28.97], [-1.58, 6.27, 27.95], [-0.77, 3.84, 25.81], [-1.58, 6.27, 24.79], [-2.4, 4.65, 22.65], [0.04, 5.46, 22.65], [-0.8, 3.82, 20.53], [-1.63, 6.18, 19.36]], "relaxed_positions_A": [[-2.89, 7.72, 6.63], [-0.49, 6.84, 6.58], [-2.85, 5.32, 7.32], [-0.42, 9.28, 7.41], [-4.4, 6.82, 9.0], [-1.95, 7.77, 8.94], [-4.41, 9.26, 9.84], [-1.98, 5.33, 9.85], [-2.9, 7.77, 11.36], [-0.46, 6.85, 11.37], [-2.9, 5.33, 12.27], [-0.46, 9.29, 12.25], [-4.42, 6.83, 13.79], [-1.98, 7.78, 13.78], [-4.4, 9.27, 14.72], [-1.98, 5.37, 14.66], [-2.86, 7.8, 16.16], [-0.42, 6.88, 16.28], [-2.93, 5.41, 17.08], [-0.48, 9.35, 17.08], [-2.89, 12.59, 6.63], [-0.49, 11.71, 6.58], [-2.85, 10.19, 7.32], [-5.28, 4.41, 7.41], [-4.4, 11.69, 9.0], [-1.95, 12.64, 8.94], [-4.41, 14.13, 9.84], [-1.98, 10.2, 9.85], [-2.9, 12.64, 11.36], [-0.46, 11.71, 11.37], [-2.89, 10.2, 12.28], [-5.33, 4.41, 12.26], [-4.43, 11.69, 13.79], [-1.98, 12.63, 13.79], [-4.43, 14.12, 14.73], [-1.95, 10.22, 14.7], [-2.89, 12.65, 16.16], [-0.45, 11.78, 16.26], [-2.96, 10.24, 17.12], [-5.32, 4.49, 17.12], [-7.76, 7.72, 6.63], [-5.36, 6.84, 6.58], [-7.72, 5.32, 7.32], [-5.28, 9.28, 7.41], [0.47, 1.95, 9.0], [-6.82, 7.77, 8.94], [0.46, 4.39, 9.84], [-6.85, 5.33, 9.85], [-7.77, 7.77, 11.36], [-5.33, 6.85, 11.37], [-7.77, 5.33, 12.27], [-5.32, 9.27, 12.26], [0.43, 1.95, 13.79], [-6.85, 7.75, 13.79], [0.48, 4.39, 14.69], [-6.83, 5.33, 14.66], [-7.76, 7.7, 16.19], [-5.29, 6.87, 16.26], [-7.83, 5.31, 17.04], [-5.34, 9.28, 17.1], [1.98, 7.72, 6.63], [-5.36, 11.71, 6.58], [2.02, 5.32, 7.32], [4.45, 9.28, 7.41], [0.47, 6.82, 9.0], [2.92, 7.77, 8.94], [0.46, 9.26, 9.84], [-6.85, 10.2, 9.85], [1.97, 7.77, 11.36], [-5.33, 11.71, 11.37], [1.98, 5.32, 12.28], [4.42, 9.27, 12.26], [0.44, 6.81, 13.76], [2.89, 7.74, 13.79], [0.46, 9.25, 14.68], [-6.83, 10.18, 14.69], [1.96, 7.72, 16.16], [-5.32, 11.7, 16.31], [1.9, 5.26, 17.1], [4.37, 9.25, 17.19], [-2.89, 2.85, 6.63], [-0.49, 1.97, 6.58], [2.02, 10.19, 7.32], [-0.42, 4.41, 7.41], [0.47, 11.69, 9.0], [-1.95, 2.9, 8.94], [-4.41, 4.39, 9.84], [2.89, 10.2, 9.85], [-2.9, 2.9, 11.36], [-0.46, 1.98, 11.37], [1.97, 10.2, 12.26], [-0.46, 4.4, 12.26], [0.45, 11.7, 13.79], [-1.98, 2.9, 13.8], [-4.4, 4.4, 14.72], [2.92, 10.18, 14.65], [-2.86, 2.89, 16.19], [-0.44, 1.96, 16.32], [1.92, 10.19, 16.95], [-0.53, 4.41, 16.97], [-5.65, 10.36, 34.48], [3.27, 7.92, 33.37], [2.46, 6.3, 31.22], [-4.84, 11.98, 31.22], [-5.65, 10.36, 29.07], [3.28, 7.92, 28.05], [-5.65, 10.36, 25.92], [3.28, 7.92, 24.89], [2.47, 6.31, 22.74], [-4.83, 11.98, 22.74], [-5.63, 10.36, 20.61], [3.32, 7.96, 19.5], [-4.03, 13.61, 34.48], [0.03, 1.43, 33.37], [4.09, 9.55, 31.22], [-8.09, 5.49, 31.22], [-4.03, 13.6, 29.07], [0.03, 1.43, 28.05], [-4.03, 13.6, 25.92], [0.03, 1.43, 24.89], [4.1, 9.54, 22.75], [-8.08, 5.49, 22.73], [-4.05, 13.62, 20.6], [0.02, 1.46, 19.56], [-7.28, 7.11, 34.48], [1.65, 4.68, 33.37], [0.84, 3.05, 31.22], [-6.46, 8.73, 31.22], [-7.27, 7.11, 29.07], [1.65, 4.68, 28.05], [-7.27, 7.11, 25.92], [1.65, 4.68, 24.89], [0.84, 3.06, 22.75], [-6.46, 8.74, 22.74], [-7.27, 7.14, 20.63], [1.64, 4.74, 19.59], [-2.41, 8.74, 34.48], [-3.22, 11.17, 33.37], [-4.03, 9.55, 31.22], [-1.59, 10.36, 31.22], [-2.4, 8.73, 29.07], [-3.22, 11.17, 28.05], [-2.4, 8.73, 25.92], [-3.22, 11.17, 24.89], [-4.03, 9.54, 22.74], [-1.59, 10.35, 22.74], [-2.42, 8.72, 20.62], [-3.16, 11.14, 19.55], [-0.78, 11.98, 34.48], [-6.46, 4.68, 33.37], [-2.4, 12.79, 31.22], [-4.84, 3.87, 31.22], [-0.78, 11.98, 29.07], [-6.46, 4.68, 28.05], [-0.78, 11.98, 25.92], [-6.46, 4.68, 24.89], [-2.4, 12.79, 22.74], [-4.84, 3.87, 22.74], [-0.76, 11.98, 20.65], [-6.46, 4.69, 19.5], [-4.03, 5.49, 34.48], [-4.84, 7.92, 33.37], [-5.65, 6.3, 31.22], [-3.22, 7.11, 31.22], [-4.03, 5.49, 29.07], [-4.84, 7.92, 28.05], [-4.03, 5.49, 25.92], [-4.84, 7.92, 24.89], [-5.65, 6.31, 22.73], [-3.23, 7.1, 22.73], [-4.04, 5.47, 20.6], [-4.89, 7.99, 19.46], [0.84, 7.11, 34.48], [0.03, 9.55, 33.37], [-0.78, 7.92, 31.22], [1.65, 8.73, 31.22], [0.84, 7.11, 29.07], [0.03, 9.55, 28.05], [0.84, 7.11, 25.92], [0.03, 9.55, 24.89], [-0.79, 7.92, 22.74], [1.65, 8.73, 22.75], [0.84, 7.12, 20.64], [0.01, 9.53, 19.56], [2.46, 10.36, 34.48], [-3.22, 3.06, 33.37], [0.84, 11.17, 31.22], [-1.59, 2.24, 31.22], [2.46, 10.36, 29.07], [-3.22, 3.05, 28.05], [2.46, 10.36, 25.92], [-3.22, 3.05, 24.89], [0.84, 11.16, 22.76], [-1.59, 2.25, 22.76], [2.49, 10.35, 20.66], [-3.21, 3.0, 19.57], [-0.78, 3.87, 34.48], [-1.59, 6.3, 33.37], [-2.4, 4.68, 31.22], [0.03, 5.49, 31.22], [-0.78, 3.86, 29.07], [-1.59, 6.3, 28.05], [-0.78, 3.87, 25.92], [-1.59, 6.3, 24.89], [-2.42, 4.68, 22.74], [0.03, 5.49, 22.74], [-0.81, 3.86, 20.62], [-1.64, 6.23, 19.47]], "largest_force_eV_per_A": 0.037}, "notes_on_the_results": {"warnings": ["ZrSiSe has few states at its Fermi level, which its faces, strain or doping can therefore move, and it's calculated without spin–orbit coupling."]}, "run_times": ["structure search with the learned potential PET-MAD and D3 (208 atoms): 153 s on 16 vCPUs (Intel Xeon).", "r²SCAN+rVV10 relaxation of a slab in our DFT code, 3 runs (100 to 208 atoms): 100 to 492 s each on 16 vCPUs (AMD EPYC, Intel Xeon).", "r²SCAN+rVV10 single point of a slab in our DFT code (208 atoms): 311 s on 60 vCPUs (Intel Xeon).", "r²SCAN+rVV10 single point of a slab in our DFT code, 2 runs (100 to 108 atoms): 139 to 170 s each on 16 vCPUs (AMD EPYC)."]}